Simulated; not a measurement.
{"material": "HfO2 with Ca on 3.12% of the cation sites, compensating vacancies on 1.56% of the O sites and uncompensated vacancies on 3.12% of the O sites, stress-free", "series": ["HfO2 with 1 Ca on cation sites, 1 anion vacancy and n uncompensated anion vacancies, in a cell of 32 formula units, stress-free: the number n changes", "Fluorite oxides with 1 Ca on cation sites, 1 anion vacancy and 2 uncompensated anion vacancies, in a cell of 32 formula units, stress-free: the host changes", "HfO2 with 1 X on cation sites, 1 anion vacancy and 2 uncompensated anion vacancies, in a cell of 32 formula units, stress-free: the element X changes"], "method": "Plane-wave PAW DFT in our DFT code, with static nuclei, in a neutral periodic cell of 32 formula units, Hf31CaO61. Structures were searched with the learned potential PET-MAD, which also proposed the steps, and relaxed on r²SCAN+rVV10's forces at the k-point (¼, ¼, ¼). Values in r²SCAN, PBEsol and LDA are each relaxed again in that functional, on its own lattice, and HSE06's are single points on the r²SCAN+rVV10 structures. Energies, gaps and charges are taken on four k-points that include Γ, after a search for lower electronic states, which also tries spin in the main method, and in the others if the gap is narrow. A gap is between the last filled and the first empty level there, a defect's included. The smooth cutoff is centred at 570 eV, or 510 eV in HSE06. The cell's edges are free and its angles held. The polar phase's long axis is a, its polar and spacer layers alternate along b, and its polar axis is c. Space groups are those of the pure oxides. The starting state was tested for a plateau by relaxing its atoms further, towards 0.001 eV/Å, and then its cell if they moved, and any fall of over 0.5 meV per formula unit was kept. The reversed states and any minimum on a route weren't tested so. The cations are in one fixed quasi-random arrangement. Coordinations are Hoppe's effective ones, with their weighted bond lengths. The dopants' and vacancies' sites aren't searched again in the reversed state, so it can differ in energy. Uniform reversal is a climbing elastic band on which the rows of anions along c are held in step, as is the ions' net shift along a and b. The atoms are otherwise free. A barrier is its top over the starting state. That top wasn't tested for a second unstable direction, so a lower way may lie beside it. The polarisation is half the charge that a reversal moves along c, by Berry phases. Those phases, and the images' and the reversed state's energies, are at (¼, ¼, ¼). The steepest slope is the field along c at which the band's own path would run downhill throughout. Nothing is relaxed in a field, so it only estimates the intrinsic coercive field. Real films switch by nuclei and moving walls, at lower fields. The free path holds no atoms, and its barrier depends on the cell's size. It was searched with PET-MAD, on which its way between the saddles rests. The other methods have only the saddle that is highest in the main one. PET-MAD would relax an uncompensated vacancy as a charged one, so it searched with those filled, and DFT refined the summits with them empty. So a path that begins at such a vacancy wasn't looked for.", "known_errors": ["The checks against measurements give mean differences, for r²SCAN+rVV10 unless another method is named. Our marks were set beforehand. A value's is in brackets, and changes between compositions or stresses have to be within 50% of their size, with 80% going the right way.", "The polarisation by the tetragonal route, against spontaneous ones inferred from Y-doped HfO2 films: 12% off on 3 values (mark 20%). This met our marks.", "That polarisation, against √3 times the remanent one of (111) HfO2 films with Ce, Y or Zr: 2.1 times as large on 5 values (mark 20%); the changes are 46% off; 2 of 2 go the right way. This missed our marks. A remanent value counts only the part of a film that is polar and switches.", "The steepest slope of a uniform reversal's energy against its polarisation, on the route where it's least, against the coercive fields along c of (111) HfO2 films with Ce, Y or Zr: 7.7 times as large on 5 values (mark 50%). This missed our marks. Films switch by nuclei and moving walls.", "Barriers have no measured values. Other dopants weren't checked, nor the effects of vacancies or strain.", "VASP's r²SCAN+rVV10 differs by 4% on 22 barriers (of 74 meV per formula unit on average).", "In undoped crystals, on 24 barriers (of 106 meV per formula unit on average), the differences from the RPA are 5% for r²SCAN+rVV10, 7% for r²SCAN, 5% for PBEsol, 9% for LDA and 12% for HSE06.", "The free path is searched twice, the second time harder, and the lower sound one is kept. ", "Our DFT code warns that the Berry phases' mesh is coarse, but 2×2×4 k-points changed 15 polarisations by 0.3% at most.", "Another quasi-random arrangement of the dopants changed 48 uniform barriers by 11% on average, and 37 meV per formula unit at most."], "doubts": ["Some of these results are doubtful; see the notes after them."], "starting_state": {"r²SCAN+rVV10": {"a_b_c_A": [5.235, 5.015, 5.049], "volume_per_cation_site_A3": 33.13, "by_element": {"Ca": {"coordination": 5.9, "bond_A": 2.291, "bader_charge_e": 1.57}, "Hf": {"coordination": 6.4, "bond_A": 2.125, "bader_charge_e": 2.65}, "O": {"coordination": 3.4, "bond_A": 2.127, "bader_charge_e": -1.37}}, "mean_anion_shifts_from_fluorite_A": {"tetragonal_along_a": 0.354, "polar_along_c": 0.281, "antipolar_along_c": 0.285}}, "gap_eV": {"r²SCAN+rVV10": 1.71, "HSE06": 2.3}}, "uniform_reversal": {"by the tetragonal structure": {"motion": "The threefold oxygens go back through their fluorite sites, and the same layers end polar.", "barrier_meV_per_formula_unit": {"r²SCAN+rVV10": 66.7, "r²SCAN": 66.2, "PBEsol": 70.3, "LDA": 62.6, "HSE06": 60.6}, "polarisation_uC_per_cm2": {"r²SCAN+rVV10": 48.8, "r²SCAN": 47.2, "PBEsol": 49.6, "LDA": 51.8}, "steepest_slope_as_a_field_there_and_back_MV_per_cm": {"r²SCAN+rVV10": [14.2, 11.7], "r²SCAN": [15.2, 12.9], "PBEsol": [16.8, 15.1], "LDA": [13.8, 10.7]}, "reversed_state's_energy_meV_per_formula_unit": {"r²SCAN+rVV10": 28.0, "r²SCAN": 27.4, "PBEsol": 26.1, "LDA": 27.3}, "r²SCAN+rVV10": {"tetragonal_minimum": "yes", "anions'_mean_travel_against_the_cations_A": 0.546, "effective_charge_of_an_anion_over_that_travel_e": -1.94, "images": {"charge_switched_uC_per_cm2": [0.0, 8.1, 16.5, 25.5, 33.0, 48.6, 48.6, 60.0, 71.5, 79.0, 85.3, 91.4, 97.7], "energy_meV_per_formula_unit": [0.0, 11.9, 36.0, 54.0, 57.3, 53.4, 53.4, 59.9, 66.5, 61.7, 49.5, 35.1, 28.0], "largest_force_left_eV_per_A": 0.07}}, "top": {"r²SCAN+rVV10": {"a_b_c_A": [5.195, 5.051, 5.059], "volume_per_cation_site_A3": 33.19, "by_element": {"Ca": {"coordination": 6.5, "bond_A": 2.302, "bader_charge_e": 1.58}, "Hf": {"coordination": 6.2, "bond_A": 2.122, "bader_charge_e": 2.65}, "O": {"coordination": 3.3, "bond_A": 2.126, "bader_charge_e": -1.37}}, "mean_anion_shifts_from_fluorite_A": {"tetragonal_along_a": 0.29, "polar_along_c": -0.111, "antipolar_along_c": -0.092}}, "gap_eV": {"r²SCAN+rVV10": 1.79, "HSE06": 2.46}}}, "with the layers changing roles": {"motion": "The spacer layers turn polar as the polar ones turn into spacers. Halfway is the Pbcn structure, or the tetragonal one where the antipolar shift vanishes.", "barrier_meV_per_formula_unit": {"r²SCAN+rVV10": 69.6, "PBEsol": 66.4, "LDA": 64.7, "HSE06": 65.0}, "polarisation_uC_per_cm2": {"r²SCAN+rVV10": 50.5, "PBEsol": 51.3, "LDA": 54.0}, "no_polarisation": {"r²SCAN": "The gap falls under 0.15 eV on this route."}, "steepest_slope_as_a_field_there_and_back_MV_per_cm": {"r²SCAN+rVV10": [15.2, 9.9], "PBEsol": [14.5, 9.1], "LDA": [14.9, 8.9]}, "reversed_state's_energy_meV_per_formula_unit": {"r²SCAN+rVV10": 32.8, "r²SCAN": 32.9, "PBEsol": 30.0, "LDA": 29.6}, "antipolar_shift_near_halfway_A": {"r²SCAN+rVV10": 0.03, "r²SCAN": 0.04, "PBEsol": 0.03, "LDA": 0.03}, "r²SCAN+rVV10": {"anions'_mean_travel_against_the_cations_A": 0.546, "effective_charge_of_an_anion_over_that_travel_e": -2.01, "images": {"charge_switched_uC_per_cm2": [0.0, 1.9, 5.0, 8.9, 13.2, 18.2, 24.6, 33.0, 41.3, 52.2, 61.2, 69.7, 77.3, 83.7, 89.6, 95.3, 101.0], "energy_meV_per_formula_unit": [0.0, 0.9, 5.2, 14.3, 27.4, 42.6, 55.7, 60.7, 58.7, 59.7, 65.9, 69.4, 65.3, 54.7, 42.7, 35.1, 32.8], "largest_force_left_eV_per_A": 0.08}}, "top": {"r²SCAN+rVV10": {"a_b_c_A": [5.191, 5.05, 5.055], "volume_per_cation_site_A3": 33.13, "by_element": {"Ca": {"coordination": 6.5, "bond_A": 2.311, "bader_charge_e": 1.58}, "Hf": {"coordination": 6.2, "bond_A": 2.125, "bader_charge_e": 2.65}, "O": {"coordination": 3.3, "bond_A": 2.128, "bader_charge_e": -1.37}}, "mean_anion_shifts_from_fluorite_A": {"tetragonal_along_a": 0.282, "polar_along_c": -0.095, "antipolar_along_c": 0.092}}, "gap_eV": {"r²SCAN+rVV10": 1.64, "HSE06": 2.27}}}, "across the cation planes": {"motion": "The threefold oxygens go on through a plane of cations, by the Pbcm structure. That moves charge the opposite way to the other two routes.", "barrier_meV_per_formula_unit": {"r²SCAN+rVV10": 161.0, "r²SCAN": 176.6, "PBEsol": 159.8, "LDA": 152.1, "HSE06": 194.7}, "polarisation_uC_per_cm2": {"r²SCAN+rVV10": 66.5, "r²SCAN": 67.7, "PBEsol": 66.1, "LDA": 65.7}, "steepest_slope_as_a_field_there_and_back_MV_per_cm": {"r²SCAN+rVV10": [17.3, 16.8], "r²SCAN": [19.0, 18.0], "PBEsol": [18.5, 17.5], "LDA": [18.4, 17.1]}, "reversed_state's_energy_meV_per_formula_unit": {"r²SCAN+rVV10": 14.3, "r²SCAN": 14.5, "PBEsol": 13.4, "LDA": 13.9}, "r²SCAN+rVV10": {"anions'_mean_travel_against_the_cations_A": 0.711, "effective_charge_of_an_anion_over_that_travel_e": -2.03, "images": {"charge_switched_uC_per_cm2": [0.0, 6.3, 14.1, 24.4, 36.9, 51.0, 67.5, 80.4, 94.2, 107.2, 117.6, 126.3, 132.9], "energy_meV_per_formula_unit": [0.0, 6.9, 28.8, 64.8, 107.6, 144.3, 160.8, 151.2, 120.8, 80.4, 44.6, 21.8, 14.3], "largest_force_left_eV_per_A": 0.07}}, "top": {"r²SCAN+rVV10": {"a_b_c_A": [5.268, 4.98, 4.899], "volume_per_cation_site_A3": 32.13, "by_element": {"Ca": {"coordination": 5.8, "bond_A": 2.3, "bader_charge_e": 1.57}, "Hf": {"coordination": 5.9, "bond_A": 2.112, "bader_charge_e": 2.63}, "O": {"coordination": 3.1, "bond_A": 2.105, "bader_charge_e": -1.36}}, "mean_anion_shifts_from_fluorite_A": {"tetragonal_along_a": 0.385, "polar_along_c": 0.624, "antipolar_along_c": 0.625}}, "gap_eV": {"r²SCAN+rVV10": 1.36, "HSE06": 1.97}}}}, "easiest_uniform_route": {"r²SCAN+rVV10": "by the tetragonal structure", "PBEsol": "with the layers changing roles", "LDA": "by the tetragonal structure", "HSE06": "by the tetragonal structure"}, "lowest_free_path_found": {"search": "PET-MAD relaxed 14 paths, towards 3 reversed states. The one that was kept, by its r²SCAN+rVV10 top, began as the route by the tetragonal structure, taken as a moving front. It has 2 high summits in PET-MAD, of which r²SCAN+rVV10 refined 2.", "barrier_meV_per_formula_unit": {"r²SCAN+rVV10": 55.6, "HSE06": 53.0}, "note": "Its rows of oxygen are in step at its top, as at a saddle of uniform reversal, though a single atom can lead the motion there. That top is lower than the bands above found.", "r²SCAN+rVV10": {"barrier_eV_per_cell": 1.78, "rows_of_oxygen_at_the_top": {"under a fifth of the way": 0, "on their way": 8, "over four fifths of the way": 0}}, "top": {"r²SCAN+rVV10": {"a_b_c_A": [5.166, 5.048, 5.054], "volume_per_cation_site_A3": 32.95, "by_element": {"Ca": {"coordination": 6.8, "bond_A": 2.315, "bader_charge_e": 1.58}, "Hf": {"coordination": 6.3, "bond_A": 2.13, "bader_charge_e": 2.65}, "O": {"coordination": 3.3, "bond_A": 2.134, "bader_charge_e": -1.38}}, "mean_anion_shifts_from_fluorite_A": {"tetragonal_along_a": 0.262, "polar_along_c": 0.074, "antipolar_along_c": 0.051}}, "gap_eV": {"r²SCAN+rVV10": 1.74, "HSE06": 2.39}}}, "changes": {"from": "HfO2 with Ca on 3.12% of the cation sites and compensating vacancies on 1.56% of the O sites, stress-free", "the barrier to uniform reversal by the tetragonal structure, in meV per formula unit": {"r²SCAN+rVV10": 1.1, "r²SCAN": -3.7, "PBEsol": 9.2, "LDA": 3.6, "HSE06": 0.5, "methods_agree_on_the_sign": "no"}, "the barrier to uniform reversal with the layers changing roles, in meV per formula unit": "Not compared, as the two cases' bands pass by different structures halfway.", "the barrier to uniform reversal across the cation planes, in meV per formula unit": {"r²SCAN+rVV10": -4.7, "r²SCAN": -1.4, "PBEsol": -7.6, "HSE06": -0.4, "methods_agree_on_the_sign": "too close to tell"}, "the barrier on the lowest free path found, in meV per formula unit": {"r²SCAN+rVV10": -0.6, "methods_agree_on_the_sign": "too close to tell among these, but there is no value in r²SCAN, PBEsol and LDA", "note": "The two paths lead to different reversed states, by different routes, which the methods can rank differently. The two paths differ in kind, as only one has its rows in step at its top."}, "the polarisation that reverses by the tetragonal structure, in μC/cm²": {"r²SCAN+rVV10": -0.6, "r²SCAN": -0.6, "PBEsol": -0.3, "LDA": -0.3, "methods_agree_on_the_sign": "too close to tell"}, "the polarisation that reverses across the cation planes, in μC/cm²": {"r²SCAN+rVV10": 0.1, "r²SCAN": 0.1, "PBEsol": -0.2, "LDA": -0.4, "methods_agree_on_the_sign": "too close to tell"}}, "r²SCAN+rVV10_structure_at_the_top_by_the_tetragonal_structure": {"cell_A": [[10.391, 0.0, 0.0], [0.0, 10.102, 0.0], [0.0, 0.0, 10.118]], "fractional_positions": {"Ca": "0.0007 0.0022 0.0256", "Hf": "0.9990 0.0014 0.5285; 0.0093 0.2419 0.2759; 0.0105 0.2419 0.7776; 0.9958 0.5034 0.0226; 0.9928 0.5002 0.5204; 0.0057 0.7504 0.2751; 0.0065 0.7226 0.7497; 0.2546 0.9999 0.2740; 0.2614 0.0101 0.7854; 0.2399 0.2477 0.0278; 0.2393 0.2493 0.5285; 0.2547 0.5068 0.2777; 0.2651 0.5120 0.7832; 0.2379 0.7524 0.0252; 0.2491 0.7564 0.5280; 0.4940 0.0064 0.0291; 0.4876 0.0136 0.5265; 0.5018 0.2495 0.2777; 0.5118 0.2541 0.7792; 0.4915 0.5057 0.0327; 0.4885 0.5052 0.5243; 0.5078 0.7502 0.2791; 0.5241 0.7512 0.7827; 0.7591 0.0052 0.2708; 0.7432 0.0115 0.7618; 0.7490 0.2388 0.0249; 0.7491 0.2546 0.5153; 0.7503 0.5015 0.2701; 0.7580 0.5013 0.7756; 0.7421 0.7373 0.0388; 0.7503 0.7557 0.5198", "O": "0.1486 0.1231 0.1568; 0.1032 0.1158 0.4019; 0.1458 0.1081 0.6474; 0.1197 0.1283 0.8947; 0.0809 0.3574 0.1253; 0.1584 0.3623 0.3781; 0.0789 0.3482 0.6217; 0.1655 0.3697 0.8794; 0.1461 0.6089 0.1379; 0.1009 0.6158 0.3893; 0.1463 0.6111 0.6424; 0.1103 0.6191 0.8913; 0.1055 0.8564 0.1461; 0.1577 0.8661 0.3871; 0.0912 0.8518 0.6248; 0.1543 0.8692 0.8818; 0.3950 0.1354 0.1494; 0.3513 0.1339 0.3986; 0.3944 0.1471 0.6487; 0.3635 0.1414 0.9024; 0.3367 0.3914 0.1282; 0.4063 0.3905 0.3796; 0.3298 0.4016 0.6238; 0.4174 0.4002 0.8753; 0.3994 0.6331 0.1555; 0.3511 0.6341 0.4012; 0.4068 0.6447 0.6510; 0.3628 0.6438 0.9026; 0.3453 0.8905 0.1281; 0.4080 0.8881 0.3858; 0.3381 0.9013 0.6292; 0.4198 0.8963 0.8748; 0.6411 0.1117 0.1424; 0.6035 0.1200 0.3933; 0.6426 0.1355 0.6416; 0.6066 0.1130 0.8921; 0.5914 0.3689 0.1398; 0.6517 0.3679 0.3861; 0.5891 0.3837 0.6426; 0.6671 0.3561 0.8816; 0.6030 0.6209 0.4010; 0.6653 0.6391 0.6599; 0.6121 0.6157 0.9115; 0.5890 0.8514 0.1230; 0.6586 0.8664 0.3786; 0.5980 0.8840 0.6372; 0.6835 0.8602 0.8806; 0.8830 0.1447 0.1555; 0.8550 0.1233 0.4030; 0.8933 0.1288 0.6469; 0.8557 0.1219 0.8911; 0.8303 0.4012 0.1118; 0.9015 0.3786 0.3737; 0.8336 0.4018 0.6186; 0.9155 0.3916 0.8697; 0.8931 0.6309 0.1513; 0.8489 0.6212 0.4086; 0.8632 0.6501 0.8883; 0.8426 0.8803 0.1342; 0.9036 0.8774 0.3929; 0.8553 0.8676 0.6610"}}, "notes_on_the_results": {"doubts": ["The free path reaches the same state as the route by the tetragonal structure over a lower top whose rows are also in step, so that band's barrier may be only an upper bound. The rest of the free path needn't be uniform, though.", "In r²SCAN, the top of the route with the layers changing roles didn't settle, so it has no value there.", "In r²SCAN the band with the layers changing roles settled on another way than in r²SCAN+rVV10, so its top isn't counted as this route's barrier.", "r²SCAN+rVV10 found no saddle near the free path's top, which was only relaxed across PET-MAD's path, and wasn't relaxed in other functionals."]}, "run_times": ["tighter r²SCAN+rVV10 relaxations of the phases in our DFT code, 5 runs (93 atoms): 69 to 380 s each on 8 vCPUs (AMD EPYC, Intel Xeon).", "one route's r²SCAN+rVV10 relaxations and elastic bands in our DFT code, with starts and steps from PET-MAD, 3 runs (93 atoms): 2,764 to 5,618 s each on 8 vCPUs (AMD EPYC, Intel Xeon).", "a search for paths with PET-MAD, and its r²SCAN+rVV10 saddles in our DFT code, 2 runs (93 atoms): 2,239 to 3,268 s each on 16 vCPUs (AMD EPYC, Intel Xeon).", "r²SCAN+rVV10 single points in our DFT code, with a search for lower electronic states and Bader charges (93 atoms): 5,178 s on 8 vCPUs (AMD EPYC 9755).", "the phases, bands and saddle relaxed again in r²SCAN, in our DFT code, with steps from PET-MAD (93 atoms): 13,112 s on 8 vCPUs (AMD EPYC 9755).", "tighter r²SCAN relaxations of the phases in our DFT code (93 atoms): 381 s on 8 vCPUs (AMD EPYC 9755).", "r²SCAN single points in our DFT code, with a search for lower electronic states (93 atoms): 2,885 s on 8 vCPUs (AMD EPYC 9755).", "the phases, bands and saddle relaxed again in PBEsol, in our DFT code, with steps from PET-MAD (93 atoms): 4,808 s on 8 vCPUs (AMD EPYC 9755).", "tighter PBEsol relaxations of the phases in our DFT code (93 atoms): 290 s on 8 vCPUs (AMD EPYC 9755).", "PBEsol single points in our DFT code, with a search for lower electronic states (93 atoms): 1,062 s on 8 vCPUs (AMD EPYC 9755).", "the phases, bands and saddle relaxed again in LDA, in our DFT code, with steps from PET-MAD (93 atoms): 3,987 s on 8 vCPUs (AMD EPYC 9755).", "tighter LDA relaxations of the phases in our DFT code (93 atoms): 225 s on 8 vCPUs (AMD EPYC 9755).", "LDA single points in our DFT code, with a search for lower electronic states (93 atoms): 690 s on 8 vCPUs (AMD EPYC 9755).", "HSE06 single points in our DFT code, with a search for lower electronic states (93 atoms): 220 s on one H100.", "r²SCAN+rVV10 single points in our DFT code, with a search for lower electronic states and Berry phases (93 atoms): 2,290 s on 8 vCPUs (AMD EPYC).", "r²SCAN single points in our DFT code, with a search for lower electronic states and Berry phases (93 atoms): 4,464 s on 8 vCPUs (AMD EPYC 9755).", "PBEsol single points in our DFT code, with a search for lower electronic states and Berry phases (93 atoms): 957 s on 8 vCPUs (AMD EPYC 9755).", "LDA single points in our DFT code, with a search for lower electronic states and Berry phases (93 atoms): 991 s on 8 vCPUs (AMD EPYC 9755)."]}